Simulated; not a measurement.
{"series": "NO* → N* + O* on Ir(111)", "what_changes": "the layer that covers the face", "about": "These values are gathered from the members' own records, and the series may have further members that aren't given here. A pair of members is compared in the methods that have both. The methods disagree on it if two put it in opposite orders, each by more than any stated margin, and it's otherwise too close to tell if one is within that margin. Signs are counted likewise. A percentage is null where the mean size is within the margin. Agreement between methods doesn't show that they're right.", "quantities": [{"quantity": "the top above the reactants, in eV", "methods_and_checks": ["Plane-wave PAW DFT. rev-vdW-DF2 made the structures and vibrations, from starts that learned potentials proposed, and r²SCAN+rVV10, optB88-vdW and RPBE are single points on those structures. optB88-vdW is close kin to rev-vdW-DF2, so their agreement shows little. RPBE has no dispersion, so it binds large fragments too weakly, to the slab and to each other. A star marks what is adsorbed. Energies are electronic, with no zero-point energy unless they say so. PET-MAD ran with D3 dispersion. A covered cell keeps its whole layer, and no barrier to getting through that is counted. Against 15 barriers of small molecules on Ru, Rh, Ir and NiAl, derived from measurements (three are those of functionals that match molecular beams, one of them RPBE), the mean absolute error was 0.41 eV (46% of the mean size) in rev-vdW-DF2, 0.50 (55%) in r²SCAN+rVV10, 0.35 (39%) in optB88-vdW and 0.16 (18%) in RPBE. On average rev-vdW-DF2 put the 7 from the gas 0.56 eV (77%) too low, the 5 splittings on the surface 0.29 eV (31%) too low and the 3 recombinations 0.28 eV (22%) too high. In rev-vdW-DF2, 29 differences between them of over 0.2 eV (0.87 on average) were 58% off, and 86% had the right sign. So rev-vdW-DF2 missed our pass mark (0.2 eV and 25%, with differences under 50% off and 85% right in sign). RPBE met it. Trends between faces are barely tested. No measured case had a halogen, a precursor or a large ligand, or was on Mo or a silicide. That check is of clean faces. Among spectators only two values were checked, water's binding among O on Ru and CO's barrier to burning among O on Rh (with 0.44 of a layer, against the measured 0.5), and the mean absolute error was 0.18 eV (20% of the mean size) in rev-vdW-DF2, 0.33 (37%) in r²SCAN+rVV10, 0.18 (21%) in optB88-vdW and 0.27 (30%) in RPBE. These are too few for a pass."], "members": [{"member": "none", "rev-vdW-DF2": 1.24, "r²SCAN+rVV10": 1.3, "optB88-vdW": 1.18, "RPBE": 1.33}, {"member": "O*, 10 in the cell, or 9.7 a nm²", "note": "Its own record lists doubts. ", "rev-vdW-DF2": 2.23, "r²SCAN+rVV10": 2.31, "optB88-vdW": 2.25, "RPBE": 2.56}], "agreement": {"margin": 0.05, "all methods but RPBE": {"on_each_member's_sign": {"agree": 2, "disagree": 0}, "on_each_pair's_order": {"agree": 1, "disagree": 0}}, "all methods": {"on_each_member's_sign": {"agree": 2, "disagree": 0}, "on_each_pair's_order": {"agree": 1, "disagree": 0}}, "r²SCAN+rVV10 against rev-vdW-DF2": {"on_each_member's_sign": {"agree": 2, "disagree": 0}, "on_each_pair's_order": {"agree": 1, "disagree": 0}, "mean_difference": 0.07, "mean_absolute_difference_as_percent_of_the_mean_size": 4.0, "mean_absolute_difference_in_changes_between_members_as_percent_of_their_mean_size": 2.0}, "optB88-vdW against rev-vdW-DF2": {"on_each_member's_sign": {"agree": 2, "disagree": 0}, "on_each_pair's_order": {"agree": 1, "disagree": 0}, "mean_difference": -0.02, "mean_absolute_difference_as_percent_of_the_mean_size": 2.3, "mean_absolute_difference_in_changes_between_members_as_percent_of_their_mean_size": 8.1}, "RPBE against rev-vdW-DF2": {"on_each_member's_sign": {"agree": 2, "disagree": 0}, "on_each_pair's_order": {"agree": 1, "disagree": 0}, "mean_difference": 0.21, "mean_absolute_difference_as_percent_of_the_mean_size": 12.1, "mean_absolute_difference_in_changes_between_members_as_percent_of_their_mean_size": 24.2}}}]}